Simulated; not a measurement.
{"formula": "Pb3Mn3(TeO6)(PO4)2", "space_group": "P321", "property": "band gap and magnetic moments under pressure", "method": {"name": "r²SCAN+U (U = 1.7 eV on Mn), from cells of slightly less and more volume with the shape and atoms relaxed, at 0 K", "program": "dft", "known_error": "In our tests of r²SCAN on nine mostly stiff crystals without moments, the gap's dE/d ln V was on average 1.0 eV from the measured one and its dE/dP 7 meV per GPa, though a soft crystal's error per GPa can be many times that, and those tests say nothing of a magnet's slopes."}, "notes": ["The slopes leave out spin–orbit coupling, which can change them.", "The remaining notes are on the crystal's structure and ground state.", "In our tests on oxides, the gap in r²SCAN with a U missed measured ones by 0.5 eV on average, and was about as often too wide as too narrow.", "With spin–orbit coupling a gap in r²SCAN+U is usually too narrow, so it needn't be nearer the real one than the gap without.", "r²SCAN+U can choose the wrong magnetic order, or give one to a crystal that really has none."], "caution": "Some of these results are doubtful; see the notes after them.", "structure": {"cell": {"a": 8.538, "c": 5.342}, "sites": [["Pb", "3e", 0.3981, 0, 0], ["Mn", "3f", 0.7471, 0, 0.5], ["P", "2d", "1/3", "2/3", 0.439], ["Te", "1a", 0, 0, 0], ["O", "2d", "1/3", "2/3", 0.7243], ["O", "6g", 0.0874, 0.2125, 0.7933], ["O", "6g", 0.2121, 0.7379, 0.329]], "relaxed_in": "r²SCAN+U (U = 1.7 eV on Mn)", "starting_structure": "a calculated one from the Materials Project"}, "values": {"gap_slope_with_pressure_meV_per_GPa": null, "gap_slope_with_log_volume_eV": null, "least_direct_gap_slope_with_log_volume_eV": null, "log_moment_slope_with_log_volume": null, "hydrostatic_bulk_modulus_GPa": null}, "ground_state": {"method": "r²SCAN+U", "program": "dft", "energy_above_hull_meV_per_atom": 5, "band_gap_eV": 2.58, "band_gap_with_spin_orbit_eV": 2.4, "magnetic_order": "ferrimagnetic", "kind_of_order_is_decided_in_this_method": false}, "notes_on_the_results": {"notes": ["Under pressure the cell has a strain that costs next to nothing, so no slope is given.", "Its elastic constants didn't settle whether the structure is mechanically stable, and these results are for it with its symmetry kept.", "The remaining notes are on the crystal's structure and ground state.", "The magnetic order is undecided, since the lowest states are too close to rank with confidence.", "The gap depends on the order: in r²SCAN+U and on the same k-points, another state, with opposed spins and no net moment, has a gap that is 0.08 eV wider."]}, "run_times": {"this_property": ["r²SCAN+U relaxation in a fixed cell, 5 runs (23 atoms, 144 k-points, spin-polarised): from 67 s (4 steps) to 3.1 min (10 steps) on 16 vCPUs (AMD EPYC), summing to 11 min."]}}